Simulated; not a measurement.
{"formula": "Cs3TlHg2Br8", "space_group": "P-3m1", "property": "orbital make-up of the electronic states", "method": {"name": "r²SCAN+rVV10, with Löwdin's projections of the states", "program": "our DFT code", "known_error": "In our tests on 61 crystals, our DFT code and VASP agreed within 0.05 eV on a centre and 1 point on a share nine times in ten, but another choice of orbitals often changes a share by 10 to 60% of itself, and typically moves a centre by 0.1 eV, or by 0.3 for an early metal's d and 0.7 for a metal's p."}, "notes": ["Our DFT code projects the states on free atoms' orbitals, made orthogonal by Löwdin's method, and our own script averages over energy, so counts and shares are approximate.", "A shell's centre is the mean energy of the middle 80% of its filled states, over all its element's atoms, and its marks are the means around their 10% and 90% points. Its count includes its share of the bonds, so a formally empty shell has one too.", "Energies are from the valence-band top, and states are counted down to −17 eV. A shell may have gaps between its marks, so its centre is a mean and needn't be a level. Weight in a distant band can pull a mark far out, and the centre too.", "The shares of the highest filled and the lowest empty state are means over any states that are degenerate with them. Those within 0.3 eV can differ, since a flatter band nearby can outweigh that state.", "The empty d shell of Cs isn't projected on, so the other atoms' shares take in part of that weight.", "These states are calculated without spin–orbit coupling, which would split Br 4p, Cs 5p, Hg 5d and Tl 6p.", "The remaining notes are on the crystal's structure and ground state.", "Without spin–orbit coupling, the gap in r²SCAN+rVV10 of a halide of Tl or Pb is typically about 10% too narrow."], "caution": "Some of these results are doubtful; see the notes after them.", "structure": {"cell": {"a": 7.917, "c": 10.379}, "sites": [["Cs", "1a", 0, 0, 0], ["Cs", "2d", "1/3", "2/3", 0.4056], ["Tl", "1b", 0, 0, 0.5], ["Hg", "2d", "1/3", "2/3", 0.8316], ["Br", "2d", "1/3", "2/3", 0.0742], ["Br", "6i", 0.1663, 0.8337, 0.7]], "relaxed_in": "r²SCAN+rVV10", "starting_structure": "a calculated one from the Alexandria database"}, "values": {"filled_shells": {"Cs 5p": {"electrons_per_atom": 6.0, "centre_eV": -7.69, "lower_mark_eV": -7.8, "upper_mark_eV": -7.6}, "Tl 6s": {"electrons_per_atom": 1.9, "centre_eV": -3.63, "lower_mark_eV": -6.1, "upper_mark_eV": -0.2}, "Tl 6p": {"electrons_per_atom": 1.0, "centre_eV": null, "lower_mark_eV": null, "upper_mark_eV": -1.6}, "Hg 5d": {"electrons_per_atom": 10.0, "centre_eV": -6.15, "lower_mark_eV": -6.4, "upper_mark_eV": -4.7}, "Br 4p": {"electrons_per_atom": 5.6, "centre_eV": -1.8, "lower_mark_eV": -3.9, "upper_mark_eV": -1.0}}, "shares_within_0.3_eV_of_the_valence_band_top_percent": {"Br 4p": 64, "Tl 6s": 27, "Hg 5d": 4, "the rest": 4}, "shares_within_0.3_eV_of_the_conduction_band_bottom_percent": {"Br 4p": 26, "Tl 6p": 17, "Hg 5d": 1, "the rest": 57}, "shares_of_the_highest_filled_state_percent": {"Br 4p": 64, "Tl 6s": 29, "Hg 5d": 4, "the rest": 3}, "shares_of_the_lowest_empty_state_percent": {"Br 4p": 23, "Tl 6p": 19, "the rest": 57}}, "ground_state": {"method": "r²SCAN+rVV10", "program": "our DFT code", "energy_above_hull_meV_per_atom": 55, "magnetic_order": "none"}, "notes_on_the_results": {"notes": ["Part of Tl 6p lies far down, among the s bands, which pull its lower mark down to −14.3 eV, and can pull its centre too, which comes out at −5.56 eV, so neither is given as a value.", "The highest energy at which Cs 5p holds most of the states is −7.53 eV, and the next band begins 1.00 eV above that.", "The rest of the states lies in shells that aren't named, such as most elements' outer s, or in no orbital, as between the atoms. At the conduction-band bottom it is so large that the named shells are a poor description. Most metals' empty p shells aren't projected on, so their neighbours' counts and shares take in part of that weight."]}, "run_times": {"this_property": ["Our DFT code, r²SCAN+rVV10 single point with density of states (14 atoms, 48 k-points, 384-point k-mesh for the density of states): 45 s on 16 vCPUs (Intel Xeon)."]}}